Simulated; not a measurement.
{"material": "amorphous Sn₅₇Ga₂₃Ge₂₀ oxide", "family": "amorphous oxide semiconductors", "design": {"base": "Sn", "second": "Ga", "second_percent": 23, "third": "Ge", "third_percent": 20, "fourth": null, "fourth_percent": 0}, "nominal_atomic_percent": {"Ga": 7.97, "Ge": 6.93, "O": 65.34, "Sn": 19.76}, "method": "One cell of this glass, which learned potentials quenched from the melt and DFT then relaxed. One cell's values scatter about the glass's. Springs kept the hot anions from pairing. So fast a quench leaves more disorder than a real glass has, and the composition may really crystallise or unmix. VASP then calculated the cells in r²SCAN+rVV10 at one k-point, without spin. A cell counts as relaxed if no force is over 0.15 eV/Å. A learned potential proposes how the ions follow a strain or a field, and directions in which it slides are pinned. That can leave one cell's modulus a fifth too high. The moduli are Voigt's averages, an upper bound. Neighbours are counted within 1.32 times the cation's usual distance to its three nearest anions, and their means are over the cations. The mean bond length averages each kind of bond's median. The formation energy is from the elements' crystals and molecules, whose runs had their own cutoff and k-meshes, with no correction. The electrons' responses are plain r²SCAN's. ε∞ is from our DFT code, by perturbation theory on a 3×3×3 mesh, with the cells as VASP had relaxed them. The ions' part of κ is VASP's, with Born charges from a finite field at one k-point. The spectrum is VASP's, of independent electrons on a 3×3×3 mesh, with the empty bands raised by HSE06's shift. Tauc's line is fitted where α is 30,000 to 200,000 per cm, and no gap is given where it ends well below the cells' lowest transitions. The index is at 633 nm, from our DFT code's ε∞, with that spectrum's dispersion.", "check_against_measurements": {"summary": "Against measurements on dense films and bulk glasses of oxides and oxynitrides, this method's mean error, and its root-mean-square error in a change, were: density 1% low and 5% (45 cases); Young's modulus 18% low and 21% (29 cases); index 1% high and 3% (34 cases); dielectric constant κ 3% low and 37% (76 cases); Tauc gap 13% low and 23% (31 cases, and 1 with no value). Over amorphous materials of all sorts, they were 1% high and 2% for 50 bond lengths, and 1% high and 13% for 53 coordination numbers. No formation energy or thermal conductivity was compared. Those cases had ε∞ from VASP's finite field at one k-point, so the index and κ with our DFT code's ε∞ haven't been compared with measurements.", "properties": {"density": {"bar": "met", "least_change_taken_as_resolved": "12%"}, "Young's modulus": {"bar": "missed, with an error in a change of 21% (23% among films), against a bar of 11% and 64% for predicting no change", "least_change_taken_as_resolved": "26%"}, "refractive index": {"bar": "missed, with an error in a change of 4.1% among films, against a bar of 3.5% and 19% for predicting no change", "least_change_taken_as_resolved": "7%"}, "dielectric constant κ": {"bar": "missed, with an error in a change of 37% (45% among films), against a bar of 15% and 90% for predicting no change", "least_change_taken_as_resolved": "57%"}, "mean bond length": {"bar": "missed, with an error in a change of 2.7% among films, against a bar of 2% and 22% for predicting no change", "least_change_taken_as_resolved": "4%"}, "mean coordination number": {"bar": "missed, with an error in a change of 13% (15% among films), against a bar of 10% and 69% for predicting no change", "least_change_taken_as_resolved": "17%"}}}, "atoms_in_the_cell": {"Ga": 8, "Ge": 7, "O": 66, "Sn": 20}, "density_g_per_cm3": 6.001, "youngs_modulus_gpa": 118.605, "mean_coordination": 5.457, "mean_bond_length_angstrom": 1.99, "formation_energy_ev_per_atom": -1.778, "static_dielectric_constant": 14.432, "refractive_index": 2.05, "tauc_gap_ev": 2.503, "bulk_modulus_gpa": 117.078, "shear_modulus_gpa": 44.549, "electronic_dielectric_constant": 4.023, "hse06_gap_between_levels_at_gamma_ev": 2.334, "failures": [], "structure_from_the_learned_potential": {"cubic_cell_side_angstrom": 10.783, "positions_angstrom": {"Ga": [[10.454, 9.921, 7.478], [6.979, 5.127, 5.162], [2.898, 0.001, 5.659], [5.761, 9.537, 7.197], [2.953, 2.618, 4.509], [6.518, 4.512, 1.987], [5.721, 7.37, 3.707], [4.739, 1.314, 9.769]], "Ge": [[1.69, 0.679, 9.797], [8.449, 8.316, 9.629], [2.682, 8.473, 7.211], [4.79, 1.959, 2.18], [5.269, 8.091, 10.004], [9.941, 7.69, 2.877], [3.624, 6.367, 1.371]], "O": [[6.056, 5.656, 8.581], [8.589, 6.509, 9.771], [6.447, 0.919, 10.435], [1.371, 9.528, 6.683], [9.242, 9.323, 2.927], [0.638, 6.192, 10.239], [5.052, 5.059, 1.059], [3.192, 7.13, 6.251], [2.305, 7.879, 1.1], [8.22, 5.657, 6.732], [2.775, 4.503, 10.309], [8.137, 3.824, 4.477], [0.901, 10.19, 10.715], [9.989, 2.983, 6.812], [10.233, 8.247, 0.984], [8.76, 7.398, 4.339], [7.828, 0.274, 1.686], [7.495, 9.138, 8.343], [3.281, 0.309, 9.367], [0.618, 0.724, 8.366], [10.545, 2.925, 4.272], [4.741, 9.489, 0.13], [10.225, 8.524, 8.861], [3.247, 9.578, 4.318], [9.56, 8.817, 6.223], [7.477, 2.87, 7.552], [4.371, 3.035, 3.437], [0.73, 7.632, 3.623], [2.433, 4.159, 5.278], [5.091, 8.058, 8.243], [6.548, 9.498, 5.594], [9.341, 0.528, 4.605], [3.904, 1.617, 5.881], [8.379, 4.072, 1.491], [6.438, 2.65, 2.032], [9.381, 6.168, 2.156], [4.876, 0.263, 2.382], [4.135, 7.429, 2.73], [6.674, 8.774, 3.038], [6.897, 8.168, 0.007], [6.72, 1.57, 5.354], [0.107, 4.173, 1.459], [2.543, 5.226, 2.086], [8.98, 1.721, 9.848], [4.018, 2.332, 0.589], [9.05, 0.484, 7.331], [4.197, 6.771, 10.456], [1.289, 3.66, 8.014], [1.131, 2.233, 10.432], [8.756, 9.966, 10.335], [5.551, 4.349, 6.123], [9.984, 1.486, 1.739], [6.554, 5.684, 3.359], [6.011, 6.849, 5.481], [1.622, 1.205, 5.035], [10.46, 5.409, 4.77], [3.861, 9.784, 6.947], [3.633, 5.218, 8.153], [6.854, 3.806, 10.236], [5.909, 0.499, 7.941], [1.978, 2.25, 2.674], [9.6, 4.238, 9.384], [0.47, 5.961, 7.132], [2.192, 7.73, 8.779], [0.873, 10.27, 2.523], [4.749, 2.796, 8.654]], "Sn": [[0.366, 1.193, 3.462], [9.671, 4.36, 3.197], [8.562, 2.075, 5.719], [0.946, 8.196, 10.35], [9.745, 5.392, 0.28], [2.225, 8.756, 2.933], [6.22, 9.904, 1.443], [10.533, 2.539, 8.75], [0.677, 4.127, 6.013], [5.552, 2.343, 6.766], [7.896, 2.13, 0.741], [2.047, 3.512, 1.139], [4.827, 6.157, 6.928], [9.746, 6.826, 6.049], [8.236, 9.5, 4.683], [4.817, 4.5, 9.822], [7.746, 0.386, 8.849], [9.859, 10.321, 1.24], [1.779, 5.494, 8.719], [7.774, 4.634, 8.526]]}}, "structure_relaxed_by_dft": {"cubic_cell_side_angstrom": 10.755, "positions_angstrom": {"Ga": [[10.425, 9.903, 7.457], [6.977, 5.124, 5.152], [2.878, 0.014, 5.662], [5.744, 9.506, 7.178], [2.95, 2.631, 4.497], [6.495, 4.494, 1.989], [5.721, 7.365, 3.708], [4.724, 1.308, 9.741]], "Ge": [[1.688, 0.677, 9.764], [8.423, 8.289, 9.605], [2.672, 8.443, 7.18], [4.762, 1.953, 2.188], [5.246, 8.065, 9.973], [9.916, 7.67, 2.869], [3.604, 6.338, 1.379]], "O": [[6.032, 5.632, 8.546], [8.552, 6.476, 9.747], [6.426, 0.912, 10.424], [1.359, 9.503, 6.65], [9.246, 9.316, 2.934], [0.624, 6.169, 10.215], [5.028, 5.04, 1.061], [3.167, 7.098, 6.207], [2.288, 7.84, 1.106], [8.212, 5.639, 6.716], [2.758, 4.497, 10.287], [8.127, 3.801, 4.464], [0.902, 10.159, 10.681], [9.96, 2.989, 6.79], [10.198, 8.219, 0.979], [8.726, 7.373, 4.329], [7.819, 0.286, 1.699], [7.457, 9.121, 8.323], [3.274, 0.3, 9.311], [0.613, 0.715, 8.331], [10.556, 2.932, 4.248], [4.725, 9.476, 0.118], [10.191, 8.49, 8.834], [3.25, 9.572, 4.311], [9.523, 8.798, 6.209], [7.454, 2.868, 7.531], [4.386, 3.06, 3.44], [0.731, 7.611, 3.64], [2.454, 4.187, 5.272], [5.068, 8.015, 8.208], [6.518, 9.467, 5.563], [9.329, 0.541, 4.594], [3.889, 1.626, 5.873], [8.361, 4.047, 1.493], [6.414, 2.632, 2.019], [9.351, 6.148, 2.149], [4.844, 0.251, 2.38], [4.129, 7.412, 2.73], [6.673, 8.765, 3.02], [6.877, 8.138, 0.013], [6.697, 1.549, 5.337], [0.118, 4.154, 1.454], [2.537, 5.189, 2.117], [8.955, 1.722, 9.815], [3.994, 2.325, 0.588], [9.017, 0.493, 7.308], [4.175, 6.745, 10.426], [1.302, 3.634, 7.984], [1.126, 2.228, 10.4], [8.735, 9.946, 10.307], [5.529, 4.334, 6.085], [9.977, 1.489, 1.734], [6.557, 5.68, 3.348], [5.999, 6.839, 5.481], [1.596, 1.225, 5.058], [10.438, 5.398, 4.749], [3.851, 9.759, 6.935], [3.609, 5.193, 8.122], [6.846, 3.793, 10.212], [5.881, 0.509, 7.929], [2.002, 2.224, 2.678], [9.594, 4.226, 9.353], [0.471, 5.95, 7.115], [2.183, 7.715, 8.756], [0.895, 10.243, 2.515], [4.73, 2.803, 8.636]], "Sn": [[0.373, 1.18, 3.463], [9.656, 4.345, 3.184], [8.535, 2.068, 5.709], [0.946, 8.167, 10.328], [9.717, 5.368, 0.283], [2.231, 8.726, 2.941], [6.206, 9.892, 1.433], [10.509, 2.53, 8.714], [0.688, 4.114, 5.985], [5.532, 2.346, 6.746], [7.877, 2.131, 0.735], [2.047, 3.495, 1.141], [4.798, 6.129, 6.897], [9.731, 6.813, 6.029], [8.213, 9.485, 4.663], [4.8, 4.496, 9.803], [7.718, 0.391, 8.828], [9.841, 10.299, 1.237], [1.763, 5.472, 8.697], [7.759, 4.631, 8.511]]}}, "run_times": ["r²SCAN response to a field in our DFT code, 4 runs (101 atoms): 28 to 34 s each on one H100."]}